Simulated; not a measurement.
{"formula": "SrCaSeS", "space_group": "R3m", "property": "large polarons", "method": {"name": "r²SCAN+rVV10, by Fröhlich's model and Feynman's solution of it, from the band masses, the Born charges and the vibrations at Γ, with the response to a field in r²SCAN", "program": "dft", "known_error": "In our tests on six simple semiconductors and halides, the electrons' coupling lay within 20% of the value that follows from measurements in five (listed by Devreese, arXiv:cond-mat/0004497) and was half of it in CuCl (whose measured phonon we took from memory), and holes, edges of d or f bands and compounds of Pb, Bi or Po weren't tested."}, "notes": ["Spin–orbit coupling is left out. Where an edge is made of the levels of Se, other than s levels, it can change that carrier's mass severalfold, and the other values change with the mass.", "Masses are in electron masses, at the polar phonons' energy from each band edge, and α is the Fröhlich coupling. The model leaves out short-range forces, which can trap a carrier whatever its α.", "Here k is in the reciprocal vectors of the cell that is given.", "The remaining notes are on the crystal's structure and ground state.", "The gap in r²SCAN+rVV10 is typically 20 to 30% too narrow, by our tests."], "values": {"electron_frohlich_coupling": 1.57, "electron_polaron_binding_meV": 55, "electron_polaron_mass_m_e": 0.56, "hole_frohlich_coupling": 1.94, "hole_polaron_binding_meV": 68, "hole_polaron_mass_m_e": 1.1, "mean_longitudinal_polar_phonon_meV": 34}, "structure": {"cell": {"a": 4.212, "c": 20.676}, "sites": [["Sr", "3a", 0, 0, 0], ["Ca", "3a", 0, 0, 0.4944], ["Se", "3a", 0, 0, 0.2425], ["S", "3a", 0, 0, 0.7513]], "relaxed_in": "r²SCAN+rVV10", "starting_structure": "a calculated one from the Alexandria database"}, "ground_state": {"method": "r²SCAN+rVV10", "program": "dft", "energy_above_hull_meV_per_atom": 30, "magnetic_order": "none"}, "notes_on_the_results": {"notes": ["ε∞ is 4.70 and ε₀ is 10.5, and 1/ε∞ − 1/ε₀, as a mean over directions, is 0.118. The longitudinal polar modes that screen most lie between 29 and 37 meV.", "Electrons, at the zone-boundary point k = (0, 0.5, 1): the conductivity mass is 0.40, and α uses ⟨√m⟩² = 0.45. Summed over the polar modes, α is 1.57, and with a mean phonon of 34 meV the length √(ħ/2mω) is 15.8 Å. The polaron is bound by 54.9 meV, and its mass is 0.56. With the band's anisotropy, the coupling is taken to add to the polaron's mass as α = 1.77 would in a round band. By direction and band, the masses run from about 0.30 to 1.3 or more, so one mass stands for them only roughly.", "Holes, at Γ: the conductivity mass is 0.72, and α uses ⟨√m⟩² = 0.68, over 2 bands. Summed over the polar modes, α is 1.94, and with a mean phonon of 34 meV the length √(ħ/2mω) is 12.8 Å. The polaron is bound by 68.3 meV, and its mass is 1.1. The bands' mixing, which is left out, would make the polaron heavier. By direction and band, the masses run from about 0.24 to 1.2 or more, so one mass stands for them only roughly."]}, "run_times": {"this_property": ["r²SCAN+rVV10 finite-difference Γ-point phonons with their ground state (4 atoms, 108 k-points): 62 s on 4 vCPUs (Intel Xeon).", "r²SCAN DFPT permittivity and Born charges with their ground state (4 atoms, 108 k-points, further k-points of its own for the field's response): 21 s on 4 vCPUs (AMD EPYC).", "r²SCAN+rVV10 single point with band energies, 2 runs (4 atoms, 108 k-points): 18 s (bands at 98 k-points) and 20 s (bands at 56 k-points) on 4 vCPUs (Intel Xeon).", "Together these used 8.1 vCPU-minutes."]}}